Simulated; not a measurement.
{"formula": "CaAuIn", "space_group": "P-6m2", "property": "electric field gradients and quadrupole couplings", "method": {"name": "r²SCAN", "program": "dft", "known_error": "These runs use's own PAW data, which differ from the ground state's."}, "notes": ["The gradients are for atoms at rest. Vzz is the tensor's principal value of largest size. A coupling is the size of eQVzz/h, for the isotope's tabulated quadrupole moment Q (Stone, IAEA, INDC(NDS)-0833, 2021).", "Spin–orbit coupling is left out, which can move the gradients at and beside Au and In. In our tests it moved some heavy elements' by next to nothing, and Bi's in Bi₂Se₃ by over half."], "caution": "Some of these results are doubtful; see the notes after them.", "values": {"sites": {"Ca": {"Vzz_1e21_V_per_m2": -0.34, "asymmetry": 0.0, "isotope": "43Ca", "quadrupole_coupling_size_MHz": 0.338, "highest_NQR_line_MHz": 0.072}, "Au": {"Vzz_1e21_V_per_m2": 35.5, "asymmetry": 0.0, "Vzz_axis": "along c", "isotope": "197Au", "quadrupole_coupling_size_MHz": 470, "highest_NQR_line_MHz": 235}, "In": {"Vzz_1e21_V_per_m2": 18.9, "asymmetry": 0.0, "isotope": "115In", "quadrupole_coupling_size_MHz": 353, "highest_NQR_line_MHz": 58.9}}}, "structure": {"cell": {"a": 4.785, "c": 3.666}, "sites": [["Ca", "1a", 0, 0, 0], ["Au", "1d", "1/3", "2/3", 0.5], ["In", "1f", "2/3", "1/3", 0.5]], "relaxed_in": "r²SCAN", "starting_structure": "a calculated one from the Alexandria database"}, "ground_state": {"method": "r²SCAN", "program": "dft", "energy_above_hull_meV_per_atom": 49, "magnetic_order": "none"}, "notes_on_the_results": {"notes": ["By Löwdin's projections in the DFT code, Au's d orbitals hold 9.67 electrons, and dxy + dx²−y² − (dxz + dyz)/2 − dz² is −0.08, with z along the axis of Vzz. These counts move charge from anions to cations, so they compare only between sites with like neighbours, and to about 0.03 electron. A positive imbalance makes Vzz more positive, but uneven p orbitals, which aren't counted, often outweigh it.", "The gradient at Au is less sure than the known error says. Those of linear gold(I) were 11 to 38% too small, and those of square-planar gold(III) up to 1.9 mm/s off, most of all where the measured one is near zero.", "At Ca and In, a coarser mesh of k-points may change the gradient by up to a quarter, or by 0.04 × 10²¹ V/m² where it is small.", "The remaining notes are on the crystal's structure and ground state.", "The crystal lies 49 meV per atom above another structure of this formula, a measured one (COD 1510059) in space group Pnma."]}, "run_times": {"this_property": ["r²SCAN single point with electric field gradients (3 atoms, 16,399 k-points): 1.7 min on 4 vCPUs (Intel Xeon).", "r²SCAN single point with electric field gradients on a coarser k-mesh as a check (3 atoms, 6,358 k-points): 30 s on 4 vCPUs (Intel Xeon).", "r²SCAN single point (3 atoms, 3,528 k-points): 22 s on 4 vCPUs (Intel Xeon).", "Together these used 10 vCPU-minutes."]}}